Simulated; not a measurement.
{"material": "amorphous Si₅₇Al₁₆Mg₁₆Sr₁₁ oxide", "nominal_atomic_percent": {"Al": 6.04, "Mg": 6.04, "O": 62.26, "Si": 21.51, "Sr": 4.15}, "how_its_cells_were_made": "The learned potential PET-MAD-S 1.6 cooled 6 melts of about 99 atoms (starting temperature 3900 to 4300 K) at 85 to 94 K/ps, with its pressure corrected to DFT's, to 45% of their starting temperature, and then to 300 K in a few ps. VASP, in r²SCAN+rVV10 without spin, then relaxed each glass's atoms and volume at 0 K. Springs kept the hot anions from pairing. So fast a quench leaves more disorder than a real glass has, and the composition may really crystallise or unmix.", "cell": "Number 4 of 6. One cell's values scatter about the glass's.", "atoms_in_the_cell": {"Al": 6, "Mg": 6, "O": 61, "Si": 21, "Sr": 4}, "structure": {"method": "A learned potential's quench, last relaxed in r²SCAN+rVV10 by our DFT code.", "cubic_cell_side_angstrom": 11.12, "positions_angstrom": {"Al": [[8.87, 5.87, 3.34], [7.87, 4.61, 6.01], [6.53, 7.07, 7.53], [6.7, 10.67, 8.3], [6.8, 7.2, 4.46], [4.41, 6.21, 0.3]], "Mg": [[10.87, 2.78, 10.06], [1.02, 10.16, 2.56], [4.79, 8.36, 5.94], [9.63, 6.2, 0.35], [1.12, 9.98, 5.96], [5.61, 0.82, 3.68]], "O": [[6.83, 7.91, 6.03], [5.56, 7.34, 1.04], [2.14, 6.89, 8.19], [9.23, 7.36, 4.24], [3.78, 0.37, 2.86], [7.52, 5.53, 4.5], [6.95, 3.23, 6.33], [2.19, 1.48, 8.17], [4.13, 4.59, 3.38], [8.23, 2.82, 1.58], [8.15, 6.39, 1.73], [10.43, 10.86, 2.0], [2.59, 6.79, 3.71], [6.22, 2.08, 0.09], [9.55, 4.3, 6.06], [3.01, 4.01, 8.06], [0.17, 6.91, 0.9], [7.54, 0.79, 7.37], [3.51, 8.68, 8.89], [2.01, 9.0, 1.46], [2.76, 6.68, 0.66], [5.29, 1.29, 5.93], [1.22, 8.23, 10.18], [0.96, 9.48, 7.87], [6.59, 7.76, 9.11], [5.75, 2.72, 2.57], [5.41, 10.04, 7.22], [3.94, 0.6, 0.29], [4.21, 6.11, 9.7], [4.87, 4.66, 0.88], [5.79, 0.07, 9.64], [5.03, 6.89, 4.4], [2.65, 2.61, 5.83], [7.8, 5.77, 7.53], [8.15, 9.78, 8.99], [0.48, 7.21, 5.31], [4.29, 2.33, 9.52], [10.2, 9.53, 5.46], [9.63, 7.47, 6.96], [10.36, 5.28, 8.38], [1.57, 0.68, 1.45], [2.88, 8.25, 5.93], [3.25, 2.74, 1.73], [1.54, 9.27, 4.11], [7.8, 8.51, 0.31], [3.3, 5.21, 5.71], [6.9, 0.47, 2.15], [1.71, 3.12, 10.14], [10.69, 0.94, 10.63], [5.03, 10.06, 4.73], [10.47, 2.72, 8.14], [0.65, 0.74, 6.17], [3.07, 11.11, 6.21], [9.83, 4.6, 2.74], [0.92, 4.39, 6.6], [6.95, 8.28, 3.0], [7.46, 1.1, 4.7], [9.05, 7.18, 9.56], [10.8, 2.38, 1.72], [4.83, 6.86, 7.31], [9.99, 4.24, 0.1]], "Si": [[7.88, 8.41, 9.8], [9.25, 6.42, 8.09], [4.51, 3.7, 2.09], [5.08, 1.23, 10.42], [3.14, 1.12, 1.6], [2.49, 4.08, 6.51], [1.52, 7.76, 0.63], [3.78, 7.09, 8.52], [9.69, 3.53, 1.56], [10.15, 7.93, 5.47], [1.86, 8.5, 8.72], [6.94, 1.64, 6.11], [2.81, 2.7, 9.05], [10.6, 4.03, 7.23], [6.87, 1.96, 1.56], [2.09, 1.27, 6.56], [7.07, 7.62, 1.5], [1.88, 7.83, 4.76], [11.06, 0.9, 1.07], [4.68, 10.92, 6.06], [3.79, 5.83, 4.3]], "Sr": [[1.46, 5.44, 10.01], [4.16, 9.04, 2.6], [10.2, 0.17, 8.09], [8.62, 10.45, 3.58]]}}, "density": {"method": "The volume that VASP's r²SCAN+rVV10 gave after the learned potential's quench.", "known_error": "It was 4% from the measured density (root mean square) in 45 oxide glasses and dense films.", "g_per_cm3": 2.69}, "thermal_conductivity": {"method": "Calculated by the harmonic theory of Allen and Feldman, in r²SCAN+rVV10 without spin, by our plane-wave PAW DFT code. That relaxed the cell's atoms again at its volume, to 0.003 eV/Å, and found its force constants by perturbation theory, at 500 eV and Γ. They were interpolated to 4×4×4 wavevectors, with the long-ranged forces of the Born charges. A mode's diffusivity sums its couplings to the others by the heat flux, and we gave that sum's delta function a Gaussian's standard deviation of 1.4 meV, which is four spacings of the lower half of the modes. The modes have Bose–Einstein statistics, and the structure is frozen at every temperature. Anharmonicity, the long free paths of sound waves, any electrons' heat and a film's interfaces are left out.", "known_error": "It usually reads low, and it failed its check on films. For about 55 bulk oxide glasses at room temperature, it gave a median 0.8 of the measured value, and 0.65 to 1.1 for eight in ten. About a quarter of those were measured as diffusivities, which we multiplied by our own heat capacities. For 19 oxide and nitride films the median was 0.8 too, but that range was 0.5 to 1.6, and it predicted the changes between one laboratory's films no better than assuming none. In–Zn and In–Ga–Zn oxides read 0.45 to 0.75, and no oxide of Hf or Zr could be checked. Other temperatures are nearly unchecked, and the cold values can be much lower still, as Si₃N₄'s was at 100 K.", "at_300_k_w_per_m_k": 0.77, "along_x_y_and_z_at_300_k_w_per_m_k": [0.84, 0.687, 0.782], "by_temperature_w_per_m_k": {"100 K": 0.391, "150 K": 0.538, "200 K": 0.641, "250 K": 0.715, "300 K": 0.77, "400 K": 0.845, "500 K": 0.891, "600 K": 0.921}}, "dielectric_response": {"method": "Perturbation theory in r²SCAN+rVV10 by our DFT code, on a shifted 2×2×2 mesh, with the ions' part from the harmonic modes at Γ. One soft mode can dominate that part in a cell.", "known_error": "These weren't themselves checked against measurements. In 356 oxide cells both constants were a median 2% above those of a method in VASP, whose static constant erred by about 25% against measured oxides. That one was 1.6 to 1.8 times too high for five of nine films with much La or Zr, and only 0.4 to 0.6 of the four highest measured constants, those of Nb₂O₅, SrTa₂O₆, LaLuO₃ and a bismuth borate.", "electronic_dielectric_constant": 2.38, "static_dielectric_constant": 6.13, "mean_born_charges_e": {"Al": 2.65, "Mg": 1.93, "O": -1.67, "Si": 3.07, "Sr": 2.43}}, "run_times": ["r²SCAN+rVV10 relaxation, perturbation theory with a field and Allen–Feldman sums in our DFT code (98 atoms): 387 s on 16 vCPUs (AMD EPYC)."]}